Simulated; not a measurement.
{"formula": "Rb3CuBr5", "space_group": "Ibam", "property": "band gap", "method": {"name": "HSE06, without phonons or spin–orbit coupling", "program": "dft", "known_error": "In our tests on 44 magnetic insulators of 3d metals, HSE06 missed the measured gap, mostly an edge of absorption, by 0.7 eV on average, and was usually too wide."}, "notes": ["The least direct gap is taken within one spin.", "HSE06's band edges were sought on its k-mesh, at points where the ground state's bands lie at or near their edges, and where its own levels pointed to a narrower gap. So a place that symmetry doesn't fix is usually taken from those bands, and is only rough.", "Coordinates of k are in the reciprocal axes of the conventional cell.", "The remaining notes are on the crystal's structure and ground state.", "r²SCAN+rVV10 can choose the wrong magnetic order, or give one to a crystal that really has none."], "caution": "The crystal's structure or ground state is in some doubt; see the notes after the results.", "values": {"band_gap_eV": 1.6, "gap_type": "indirect", "valence_top_at": "Γ", "conduction_bottom_at": "near k = (0.5, 0, 0)", "least_direct_gap_eV": 1.64, "least_direct_gap_at": "zone-boundary point k = (0, 0, 1)", "sizes_of_the_largest_moments_within_atomic_spheres_μB": {"Cu": 0.62}}, "structure": {"cell": {"a": 8.845, "b": 9.152, "c": 14.975}, "sites": [["Rb", "4a", 0, 0, 0.25], ["Rb", "8j", 0.1608, 0.3444, 0], ["Cu", "4b", 0.5, 0, 0.25], ["Br", "4c", 0, 0, 0], ["Br", "16k", 0.1316, 0.3428, 0.3491]], "relaxed_in": "r²SCAN+rVV10", "starting_structure": "a calculated one from the Alexandria database"}, "ground_state": {"method": "r²SCAN+rVV10", "program": "dft", "energy_above_hull_meV_per_atom": 15, "band_gap_eV": 0.37, "magnetic_order": "ferromagnetic", "kind_of_order_is_decided_in_this_method": false}, "notes_on_the_results": {"notes": ["Both edges belong to the minority spin.", "The remaining notes are on the crystal's structure and ground state.", "The crystal's relaxation began in space group I4/mcm with 18 atoms in the primitive cell, and didn't keep that symmetry.", "The magnetic order is undecided, since the lowest states are too close to rank with confidence.", "The gap depends on the order: in r²SCAN+rVV10 and on the same k-points, another state, with opposed spins and no net moment, has a gap that is 0.07 eV wider."]}, "run_times": {"this_property": ["HSE06 single point with band energies (18 atoms, 16 k-points, bands at 7 k-points, spin-polarised): 37 s on 16 vCPUs (AMD EPYC)."]}}